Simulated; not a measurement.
{"molecule": "TaF3(OH)", "what": "The cross section and rate for the ionisation of trifluoro(hydroxo)tantalum by electrons, with its polarisability, in the gas", "formula": "HF3OTa", "ligands": {"OH": "hydroxo"}, "about": "Each species is calculated as one molecule in vacuum, in its lowest form found. Molecules are chosen to fill series, and some have never been made.", "series": ["The ions of MF3(OH), in the gas", "The ions of TaF3X, in the gas", "The ions of TaFₙ(OH), in the gas", "The ions of TaF₄₋ₙ(OH)ₙ, in the gas"], "method": {"structure": "The lowest form found of the neutral, a doublet, from starts that the learned potential OrbMol-v2 proposed. It was relaxed in ωB97X-D3(BJ), in PySCF.", "cross_section": "The binary-encounter-Bethe (BEB) model of Kim and Rudd (Phys. Rev. A 50, 3954), a formula with no fitted constant, on the binding and kinetic energies of Hartree–Fock orbitals from PySCF 2.15.1. Those are in def2-TZVP. The level with the largest share (99%) of the orbital that ωB97X-D3(BJ)'s ion lacks is moved to ωB97M-V's vertical ionisation energy, as is any that lies above that, and the others keep Hartree–Fock's energies, which are often too deep. The rates depend strongly on those levels, so they're rougher than the peak. It's the total over all the ions that a collision gives, but leaves out excitation followed by autoionisation. Orbitals of like energies are listed together. Atoms beyond Ne have that basis uncontracted, and SBKJC core potentials, after Huo and Kim (Chem. Phys. Lett. 319, 576). Ionisation from those cores is left out.", "on_G₀W₀'s_levels": "The same sum, on ωB97X-D3(BJ)'s orbitals in that basis, with their binding energies from PySCF's G₀W₀ (density-fitted, by analytic continuation), and with no level moved. Each estimates a band of the photoelectron spectrum, without spin–orbit coupling, though beyond about 20 eV a real band often breaks up into satellites. Levels that DFT puts deeper than 40 eV only keep DFT's energies, and are marked so. A level's make-up is Löwdin's, in the free atoms' orbitals. Each spin has levels of its own, which only roughly stand for the ion's multiplets.", "dipole_and_polarisability": "ωB97M-V without its VV10 term, in PySCF, with all electrons in x2c-TZVPPall and diffuse functions. The polarisability is the electronic part alone, from the dipole in small static fields."}, "checks_against_measurements": ["On 1 measured peak cross section of a transition metal's compound, BEB on Hartree–Fock's levels is off by 0.30 Å² (2.0%), but that is too few to judge. BEB on G₀W₀'s levels is off by 9.7%.", "The rates, and the cross sections away from the peak, aren't checked.", "On 23 measured first photoelectron bands of transition metals' compounds (mostly closed shells), G₀W₀ is off by a mean of 0.25 eV (2.6%) and at most 0.7 eV, which passes the limit of 5% that was set beforehand. Their deeper levels aren't checked.", "On 16 measured polarisabilities (of hydrides, halides, three metallocenes and OsO4), ωB97M-V is off by a mean of 0.31 Å³ (3.6%), which passes the limit of 6% that was set beforehand, as do its trends. It had no case like this one, so this counts as unchecked."], "vertical_ionisation_energy_eV": {"ωB97M-V": 8.5, "PBE0-D3(BJ)": 8.49, "r²SCAN-D4": 8.39, "B2GP-PLYP-D3(BJ)": 8.39, "CCSD(T)": 8.41}, "Hartree–Fock_orbitals_[binding_eV,kinetic_eV,electrons]": [[10.0, 46.4, 1, "moved to the ionisation energy"], [15.0, 61.8, 2], [15.4, 58.4, 2], [17.1, 84.5, 3], [17.4, 83.5, 4], [17.8, 79.1, 3], [18.2, 78.6, 4], [18.6, 72.6, 2], [19.3, 78.7, 2], [20.6, 57.0, 2], [36.6, 75.3, 2], [41.7, 106.0, 4], [42.5, 104.5, 2], [50.8, 48.2, 1], [52.8, 47.3, 5], [91.0, 36.0, 2], [560.5, 794.4, 2], [715.2, 1013.4, 6]], "BEB_cross_section_Å²": {"10 eV": 0.116, "12 eV": 0.269, "15 eV": 0.462, "20 eV": 1.36, "30 eV": 3.83, "50 eV": 6.42, "70 eV": 7.55, "100 eV": 8.08, "200 eV": 7.38, "500 eV": 4.85, "1000 eV": 3.09}, "its_peak": {"eV": 110, "Å²": 8.1}, "BEB_rate_coefficient_for_Maxwellian_electrons_m³_per_s": {"kT = 2 eV": {"value": 1.3e-16, "with_the_methods'_highest_and_lowest_ionisation_energies": [1.3e-16, 1.4e-16]}, "kT = 3 eV": {"value": 9e-16, "with_the_methods'_highest_and_lowest_ionisation_energies": [9e-16, 9.4e-16]}, "kT = 5 eV": {"value": 6e-15, "with_the_methods'_highest_and_lowest_ionisation_energies": [6e-15, 6.2e-15]}, "kT = 10 eV": {"value": 3.8e-14, "with_the_methods'_highest_and_lowest_ionisation_energies": [3.8e-14, 3.8e-14]}}, "on_G₀W₀'s_levels": {"G₀W₀_levels_[binding_eV,kinetic_eV,electrons,make-up]": [[8.3, 45.0, 1, "62% Ta 5d, 21% Ta 6s"], [13.3, 66.4, 2, "79% O 2p"], [13.7, 61.2, 2, "82% O 2p"], [14.8, 86.2, 3, "98% F 2p"], [15.2, 84.3, 4, "95% F 2p"], [15.6, 79.3, 3, "88% F 2p"], [16.0, 78.6, 4, "81% F 2p"], [16.4, 69.6, 2, "74% F 2p, 20% Ta 5d"], [17.0, 79.4, 2, "84% F 2p"], [18.8, 57.1, 2, "64% O 2p"], [31.6, 76.1, 2, "74% O 2s"], [36.1, 107.7, 5, "89% F 2s"], [36.5, 105.7, 1, "87% F 2s"], [46.3, 47.3, 1, "98% Ta 5p", "DFT's"], [47.5, 46.5, 5, "95% Ta 5p", "DFT's"], [81.5, 36.5, 2, "98% Ta 5s", "DFT's"], [524.0, 793.8, 2, "100% O 1s", "DFT's"], [673.7, 1012.9, 6, "100% F 1s", "DFT's"]], "BEB_cross_section_Å²": {"10 eV": 0.147, "12 eV": 0.311, "15 eV": 0.644, "20 eV": 2.32, "30 eV": 5.23, "50 eV": 8.15, "70 eV": 9.35, "100 eV": 9.8, "200 eV": 8.75, "500 eV": 5.66, "1000 eV": 3.57}, "its_peak": {"eV": 103, "Å²": 9.81}, "BEB_rate_coefficient_for_Maxwellian_electrons_m³_per_s": {"kT = 2 eV": 1.8e-16, "kT = 3 eV": 1.3e-15, "kT = 5 eV": 8.8e-15, "kT = 10 eV": 5.2e-14}, "agreement": "Its first level, at 8.26 eV, is 3% below ωB97M-V's vertical ionisation energy without its spin–orbit shift. Its peak is 21% above that on Hartree–Fock's levels, and its rate at kT = 3 eV is 44% above theirs."}, "in_ωB97M-V": {"dipole_moment_D": 2.87, "mean_polarisability_Å³": 6.81}, "atoms_in_ωB97X-D3(BJ)_Å": "Ta 0.000 0.000 0.000; F -0.110 -1.171 -1.466; F -0.430 1.531 -1.005; F -1.022 0.516 1.490; O 1.434 -0.806 0.903; H 2.352 -0.748 1.160", "run_times": ["ωB97X-D3(BJ) relaxations of a neutral species, with its vibrations, and its single points in four functionals and with spin–orbit coupling, and its ions at that structure, its Hartree–Fock orbitals and its dipole in small fields, in PySCF (6 atoms): 731 s on 4 vCPUs (AMD EPYC).", "ωB97X-D3(BJ) single points of a neutral and its cation, with the neutral's Hartree–Fock orbitals and G0W0 levels, in PySCF (6 atoms): 33 s on 4 vCPUs (AMD EPYC)."]}